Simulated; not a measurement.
{"formula": "TbTeI", "space_group": "Pmmn", "property": "band gap", "method": {"name": "HSE06, without phonons or spin–orbit coupling, but for the values that name the coupling", "program": "our DFT code", "known_error": "In our tests on six semiconductors with 4f electrons in the core, HSE06's gap was narrower than the measured one, mostly an edge of absorption, by 0.35 eV on average and by up to 0.6."}, "notes": ["Real 4f levels can lie within the gap, and absorb light below it.", "Coordinates of k are in the reciprocal axes of the conventional cell.", "The remaining notes are on the crystal's structure and ground state.", "Tb is calculated as trivalent, with its 4f electrons held in the core, so their moment and levels are left out. Its PAW file is pslibrary's, regenerated with an added f projector that was set by agreement with VASP.", "The ground state's values with spin–orbit coupling are our DFT code's without it, plus the changes that VASP finds in r²SCAN, since our DFT code can't add it with our PAW files that hold 4f electrons in the core."], "caution": "The crystal's structure or ground state is in some doubt; see the notes after the results.", "structure": {"origin_choice": 2, "cell": {"a": 4.333, "b": 6.106, "c": 8.653}, "sites": [["Tb", "2a", 0.25, 0.25, 0.135], ["Te", "2b", 0.25, 0.75, 0.1185], ["I", "2b", 0.25, 0.75, 0.6187]], "relaxed_in": "r²SCAN+rVV10", "starting_structure": "a calculated one, made by putting other elements into a structure from the Materials Project or the Crystallography Open Database and relaxing it with the learned potential PET-OMat"}, "values": {"band_gap_eV": 2.0, "gap_type": "indirect", "valence_top_at": "Γ", "conduction_bottom_at": "zone-boundary point k = (0.5, 0, 0)", "least_direct_gap_eV": 2.03, "least_direct_gap_at": "Γ", "band_gap_with_spin_orbit_eV": 1.75, "least_direct_gap_with_spin_orbit_eV": 1.78}, "ground_state": {"method": "r²SCAN+rVV10", "program": "our DFT code", "energy_above_hull_meV_per_atom": 4, "band_gap_eV": 1.64, "band_gap_with_spin_orbit_eV": 1.38, "magnetic_order_without_4f_moments": "none"}, "notes_on_the_results": {"notes": ["The gap with spin–orbit coupling is HSE06's, less the 0.25 eV that the coupling takes from the gap in VASP's r²SCAN on this structure. That is only an estimate, and may be too wide, since VASP's band edges weren't searched for. The least direct gap with it is estimated in the same way. The coupling can't be added in our DFT code, since our PAW files with 4f electrons in the core are only scalar-relativistic.", "The remaining notes are on the crystal's structure and ground state.", "The ground state's band edges weren't searched for again with spin–orbit coupling, so its gap with that may be too wide."]}, "run_times": {"this_property": ["Our DFT code, HSE06 single point with band energies (6 atoms, 54 k-points, bands at 4 k-points): 87 s on 16 vCPUs (Intel Xeon)."]}}